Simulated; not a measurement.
{"formula": "Li3Cr3GeO8", "space_group": "R-3m", "property": "magnetocrystalline anisotropy and orbital moments", "method": {"name": "r²SCAN with spin–orbit coupling, in the projected form, by second variation, without the spins' canting", "program": "dft", "known_error": "On insulators with first-row d³ or high-spin d⁵ ions in our tests, it missed the measured anisotropy by up to 0.35 meV per magnetic atom. On eight of those in the DFT code, second variation missed by up to 0.13 meV, which was half of that crystal's measured value, and gave the wrong sign for one with a tiny anisotropy. r²SCAN has no unique form for spins that can tilt. On 60 random magnets with small cells, in the DFT code but with older PAW data and coarser k-meshes, the spin–orbit part in its multicollinear form, which we trust less, differed from the projected form's by a median of 21%, and had the other sign for 6."}, "notes": ["These values belong to the calculated collinear order, which may well not be the real one, and another order would have others.", "Spin–orbit coupling is added to the collinear state by second variation. In r²SCAN the spin moments within atomic spheres are Cr ±2.40 μB. This calculation leaves out the U, so its moments and gap differ from the ground state's. Without spin–orbit coupling, and on a rough k-mesh, the gap is about 3.0 eV.", "The anisotropy is for 0 K, and includes the dipolar energy. We haven't tested the orbital moments against measurements.", "The remaining notes are on the crystal's structure and ground state.", "In our tests on oxides, the gap in r²SCAN with a U missed measured ones by 0.5 eV on average, and was about as often too wide as too narrow.", "r²SCAN+U can choose the wrong magnetic order, or give one to a crystal that really has none."], "caution": "The crystal's structure or ground state is in some doubt; see the notes after the results.", "values": {"anisotropy_constant_MJ_per_m3": 0.2, "anisotropy_energy_meV_per_magnetic_atom": 0.06, "easy_axis": "[−0.07 −0.14 1]", "hard_axis": "a", "direction_is_clear_of_the_known_error": false, "orbital_moments_μB": {"spins along [−0.07 −0.14 1]": {"Cr": -0.023}, "spins along [0.50 1 0.02]": {"Cr": -0.021}}}, "structure": {"cell": {"a": 5.802, "c": 14.484}, "sites": [["Li", "9d", 0.5, 0, 0.5], ["Cr", "9e", 0.5, 0, 0], ["Ge", "3a", 0, 0, 0], ["O", "6c", 0, 0, 0.2587], ["O", "18h", 0.1581, 0.8419, 0.0714]], "relaxed_in": "r²SCAN+U (U = 1 eV on Cr)", "starting_structure": "a calculated one from the Alexandria database"}, "ground_state": {"method": "r²SCAN+U", "program": "dft", "energy_above_hull_meV_per_atom": 22, "magnetic_order": "antiferromagnetic", "kind_of_order_is_decided_in_this_method": false}, "notes_on_the_results": {"notes": ["In the calculated order, spins are opposed in 2/3 of the Cr–Cr pairs at 2.90 Å. The real crystal's pattern can be another.", "The easiest direction comes out as [−0.07 −0.14 1]. Spins along [0.50 1 0.02] cost 0.060 meV per magnetic atom more, and along a, the hardest, 0.088. The barrier between the first two is K = 0.205 MJ/m³. In our tests on insulators semilocal functionals have missed by as much as this K, so which direction is easiest is in some doubt. The order has less symmetry than the crystal, and this is for the domain whose spins are reversed by the shortest step along [110] and kept by that along a.", "In meV per magnetic atom, the energy along [0.50 1 0.02] less that along [−0.07 −0.14 1] is made of +0.058 from spin–orbit coupling in second variation and +0.002 from the dipolar fields between the atoms (without a sample's shape). Half the change in each element's spin–orbit energy is Li +0.000, Cr +0.057, Ge +0.000, O +0.002. That splits what two elements cause together equally between them, and would add up to the first part if second order were exact.", "Orbital moments are means over a site's atoms, projected on orthogonalised (Löwdin) atomic orbitals, in second variation, and positive where parallel to the atom's spin.", "The dipolar part is summed over the spin density of the run without spin–orbit coupling. It leaves out each atom's field on itself, taking an atom to be all the points that lie nearest to it. With touching spheres as the atoms, it would be +0.007 meV per magnetic atom, in place of +0.002.", "In its projected form, r²SCAN sees the spin density only along the direction that is being tested, so a tilt of the spins away from that direction has no exchange field. Symmetry lets the spins cant when they lie along some of these directions. The projected form leaves out the energy of that canting, which can exceed the whole anisotropy, and reverse its sign. Second variation in the multicollinear form, which includes canting but can also give an ion a false anisotropy, above all one of spin ½, would make the whole energy along [0.50 1 0.02] less that along [−0.07 −0.14 1] +0.058 meV per magnetic atom, in place of +0.060.", "The finest k-mesh has 256 points, with a smearing of 0.05 eV. The directions are compared by their free energies at that smearing. The PAW data and the cutoff, of 594 eV, are the defaults of the DFT code.", "The remaining notes are on the crystal's structure and ground state.", "The magnetic order is undecided, since the lowest states are too close to rank with confidence.", "In rougher runs, whose k-points may differ, another magnetic order lies only 0.8 meV per Cr above the one that is given, and has a gap in r²SCAN+U that is about 0.3 eV narrower.", "A non-collinear magnetic order, of which none was calculated, is likely to be lower.", "In its magnetic order, a distortion shifts atoms by up to 0.02 Å, which is averaged out in the structure that is given."]}, "run_times": {"this_property": ["r²SCAN single point (30 atoms, 32 k-points, spin-polarised): 21 s on 4 vCPUs (Intel Xeon).", "NumPy and SciPy, dipolar sum over the spin density: 14 s on 4 vCPUs (Intel Xeon).", "r²SCAN single point with force-theorem magnetic anisotropy, continued from the converged state, 3 runs (30 atoms, 32 k-points, spin-polarised): from 1.9 min to 7.1 min (256-point k-mesh for the non-self-consistent bands) on 4 vCPUs (Intel Xeon), summing to 15 min.", "Together these used 63 vCPU-minutes."]}}